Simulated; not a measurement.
{"formula": "Tl2LaPrS4", "space_group": "P2/m", "property": "refractive index and optical absorption", "method": {"name": "r²SCAN+rVV10 by independent particles, moved to HSE06's gap, without excitons, local fields, phonons or spin–orbit coupling", "program": "our DFT code", "known_error": "We have no test with 4f electrons held in the core, and in our tests on 54 other crystals with direct gaps over 1.2 eV, it missed the refractive index measured below the gap by 3% on average."}, "notes": ["If p, d or f levels of Tl form a band edge, spin–orbit coupling mixes them, which can brighten a weak or forbidden transition, though not one that parity forbids, and can shrink the spread between polarisations. The 4f electrons of Pr are held in the core, so every transition from or to them is missing, and the real crystal can absorb light below these onsets. r²SCAN+rVV10 misplaces the f levels of La, so the transitions from or to them are unreliable.", "The onsets share the error of HSE06's gap. In our tests on six semiconductors with 4f electrons in the core, HSE06's gap was narrower than the measured one, mostly an edge of absorption, by 0.35 eV on average and by up to 0.6.", "Coordinates of k are in the reciprocal axes of the conventional cell.", "The remaining notes are on the crystal's structure and ground state.", "Pr is calculated as trivalent, with its 4f electrons held in the core, so their moment and levels are left out. Its PAW file is pslibrary's, regenerated with an added f projector that was set by agreement with VASP.", "The gap in r²SCAN+rVV10 is typically 20 to 30% too narrow, by our tests.", "The ground state's values with spin–orbit coupling are our DFT code's without it, plus the changes that VASP finds in r²SCAN, since our DFT code can't add it with our PAW files that hold 4f electrons in the core."], "structure": {"cell": {"a": 7.306, "b": 4.218, "c": 7.782, "beta": 108.23}, "sites": [["Tl", "1a", 0, 0, 0], ["Tl", "1e", 0.5, 0.5, 0], ["La", "1f", 0, 0.5, 0.5], ["Pr", "1g", 0.5, 0, 0.5], ["S", "2m", 0.2382, 0, 0.7088], ["S", "2n", 0.2656, 0.5, 0.2911]], "relaxed_in": "r²SCAN+rVV10", "starting_structure": "a calculated one from the Alexandria database"}, "values": {"refractive_index_at_long_wavelengths": 2.56, "electronic_permittivity": 6.53, "refractive_index_at_589_nm": 2.74, "refractive_index_at_589_nm_by_polarisation": {"along a": 2.74, "along b": 2.74, "perpendicular to the ab plane": 2.75}, "birefringence_at_long_wavelengths": 0.008, "birefringence_at_589_nm": 0.012, "abbe_number": null, "onset_of_direct_absorption_at_1_per_μm_eV": 3.11, "onset_above_band_gap_eV": 0.78, "onset_of_direct_absorption_at_10_per_μm_eV": 3.82, "direct_absorption_at_589_nm_per_μm": 0, "efficiency_of_an_ideal_solar_cell_0.5_μm_thick_by_direct_absorption_percent": 2.7}, "ground_state": {"method": "r²SCAN+rVV10", "program": "our DFT code", "energy_above_hull_meV_per_atom": 4, "magnetic_order_without_4f_moments": "none"}, "notes_on_the_results": {"notes": ["Every transition is moved up by 0.40 eV, which makes the least direct gap 2.47 eV, as in HSE06. The band gap in HSE06 is 2.33 eV, and without phonons nothing is absorbed between the two.", "The transition across r²SCAN+rVV10's least direct gap, at the zone-boundary point k = (0, 0, 0.5), is forbidden or nearly so: its Kane energy 2|p|²/m is under 0.01 eV. The first transition at that point whose mean Kane energy is 1 eV or more lies 1.39 eV higher.", "Direct absorption that is under 1 per μm, but can still matter in a thick piece, begins at the least direct gap of 2.47 eV.", "Some polarisation reaches 1 per μm at 3.04 eV, and at 3.36 eV all of them do, a spread of 0.32 eV. The first polarisation lies nearly perpendicular to the ab plane and the last along a, 88° apart.", "Up to 9 eV, the mean ε₂, smoothed by 0.1 eV, has peaks of 13 at 5.1 eV and 3.1 at 8.2 eV.", "The mean index rises by 0.1608 from 656 to 486 nm, for an Abbe number of 10.8, which doesn't count, since the crystal absorbs at or near those wavelengths.", "Sunlight (AM1.5G) offers 8.5 mA/cm² above the band gap of 2.33 eV, of which a film 500 nm thick on a mirror, with no reflection at its front, absorbs 1.5 by direct transitions. With only the radiative loss of a perfect absorber with that gap, a film's efficiency would be 2.7%."]}, "run_times": {"this_property": ["Our DFT code, HSE06 single point with band energies (8 atoms, 48 k-points, bands at 6 k-points): 94 s on 16 vCPUs (Intel Xeon).", "Our DFT code, r²SCAN+rVV10 single point with independent-particle optics (8 atoms, 80 k-points, 94 bands, k·p interpolation between the k-points): 81 s on 4 vCPUs (Intel Xeon).", "Our DFT code, r²SCAN+rVV10 single point with independent-particle optics (8 atoms, 80 k-points, 1 k-point for the optics, 33 empty bands): 34 s on 4 vCPUs (Intel Xeon).", "Together these used 33 vCPU-minutes."]}}